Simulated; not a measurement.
{"formula": "Sr2TeSe", "space_group": "R-3m", "property": "band gap", "method": {"name": "HSE06, without phonons or spin–orbit coupling, but for the values that name the coupling", "program": "dft", "known_error": "In our tests on 150 semiconductors to which it gave 1 to 4 eV, HSE06 missed the measured gap by 0.3 eV on average, and was up to about 1 eV too narrow in ionic ones."}, "notes": ["The change that spin–orbit coupling makes to the gap is from HSE06 made self-consistent with it.", "In our tests on 16 gaps under 4 eV, HSE06 with the coupling was 0.2 eV narrower than measured on average, and it can be 1 eV narrower in an ionic crystal.", "Coordinates of k are in the reciprocal axes of the conventional cell."], "structure": {"cell": {"a": 4.557, "c": 22.413}, "sites": [["Sr", "6c", 0, 0, 0.2449], ["Te", "3a", 0, 0, 0], ["Se", "3b", 0, 0, 0.5]], "relaxed_in": "r²SCAN+rVV10", "starting_structure": "a calculated one from the Alexandria database"}, "values": {"band_gap_eV": 2.51, "gap_type": "indirect", "valence_top_at": "Γ", "conduction_bottom_at": "zone-boundary point k = (0, 0.5, 1)", "least_direct_gap_eV": 3.21, "least_direct_gap_at": "zone-boundary point k = (0, 0.5, 1)", "band_gap_with_spin_orbit_eV": 2.25, "least_direct_gap_with_spin_orbit_eV": 3.07}, "ground_state": {"method": "r²SCAN+rVV10", "program": "dft", "energy_above_hull_meV_per_atom": 17, "band_gap_eV": 2.12, "band_gap_with_spin_orbit_eV": 1.88, "magnetic_order": "none"}, "run_times": {"this_property": ["HSE06 single point with band energies (4 atoms, 64 k-points, bands at 1 k-point): 11 s on 16 vCPUs (AMD EPYC).", "HSE06 single point (4 atoms, 32 k-points): 8 s on 16 vCPUs (AMD EPYC).", "HSE06+SOC single point (4 atoms, 32 k-points): 20 s on 16 vCPUs (AMD EPYC).", "Together these used 10 vCPU-minutes."]}}